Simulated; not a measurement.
{"material": "amorphous Ti₄₃Sr₂₃Mg₂₀Hf₁₄ oxide", "family": "amorphous high-κ oxides", "design": {"base": "Ti", "second": "Sr", "second_percent": 23, "third": "Hf", "third_percent": 14, "fourth": "Mg", "fourth_percent": 20, "nitrogen": 0}, "nominal_atomic_percent": {"Hf": 5.45, "Mg": 7.78, "O": 61.09, "Sr": 8.95, "Ti": 16.73}, "method": "One cell of this glass, which learned potentials quenched from the melt and DFT then relaxed. One cell's values scatter about the glass's. Springs kept the hot anions from pairing. So fast a quench leaves more disorder than a real glass has, and the composition may really crystallise or unmix. VASP then calculated the cells in r²SCAN+rVV10 at one k-point, without spin. A cell counts as relaxed if no force is over 0.15 eV/Å. A learned potential proposes how the ions follow a strain or a field, and directions in which it slides are pinned. That can leave one cell's modulus a fifth too high. The moduli are Voigt's averages, an upper bound. Neighbours are counted within 1.32 times the cation's usual distance to its three nearest anions, and their means are over the cations. The mean bond length averages each kind of bond's median. The formation energy is from the elements' crystals and molecules, whose runs had their own cutoff and k-meshes, with no correction. The electrons' responses are plain r²SCAN's. The spectrum is of independent electrons on a finer mesh, with the empty bands raised by HSE06's shift. Tauc's line is fitted where α is 30,000 to 200,000 per cm, and no gap is given where it ends well below the cells' lowest transitions. The index is at 633 nm, from ε∞ in a finite field, with that spectrum's dispersion.", "check_against_measurements": {"summary": "Against measurements on dense films and bulk glasses of oxides and oxynitrides, this method's mean error, and its root-mean-square error in a change, were: density 1% low and 5% (45 cases); Young's modulus 18% low and 21% (29 cases); index 1% high and 3% (34 cases); dielectric constant κ 3% low and 37% (76 cases); Tauc gap 13% low and 23% (31 cases, and 1 with no value). Over amorphous materials of all sorts, they were 1% high and 2% for 50 bond lengths, and 1% high and 13% for 53 coordination numbers. No formation energy or thermal conductivity was compared.", "properties": {"density": {"bar": "met", "least_change_taken_as_resolved": "12%"}, "Young's modulus": {"bar": "missed, with an error in a change of 21% (23% among films), against a bar of 11% and 64% for predicting no change", "least_change_taken_as_resolved": "26%"}, "refractive index": {"bar": "missed, with an error in a change of 4.1% among films, against a bar of 3.5% and 19% for predicting no change", "least_change_taken_as_resolved": "7%"}, "dielectric constant κ": {"bar": "missed, with an error in a change of 37% (45% among films), against a bar of 15% and 90% for predicting no change", "least_change_taken_as_resolved": "57%"}, "Tauc gap": {"bar": "missed, with an error in a change of 23%, against a bar of 9% and 39% for predicting no change", "least_change_taken_as_resolved": "26%"}, "mean bond length": {"bar": "missed, with an error in a change of 2.7% among films, against a bar of 2% and 22% for predicting no change", "least_change_taken_as_resolved": "4%"}, "mean coordination number": {"bar": "missed, with an error in a change of 13% (15% among films), against a bar of 10% and 69% for predicting no change", "least_change_taken_as_resolved": "17%"}}}, "atoms_in_the_cell": {"Hf": 5, "Mg": 8, "O": 61, "Sr": 9, "Ti": 17}, "density_g_per_cm3": 4.743, "youngs_modulus_gpa": 106.991, "mean_coordination": 5.897, "mean_bond_length_angstrom": 2.17, "formation_energy_ev_per_atom": -3.375, "static_dielectric_constant": 17.616, "refractive_index": 2.02, "tauc_gap_ev": 4.672, "bulk_modulus_gpa": 101.378, "shear_modulus_gpa": 40.401, "electronic_dielectric_constant": 3.924, "hse06_gap_between_levels_at_gamma_ev": 4.595, "failures": [], "structure_from_the_learned_potential": {"cubic_cell_side_angstrom": 10.871, "positions_angstrom": {"Hf": [[4.749, 10.412, 4.03], [5.842, 7.624, 5.604], [8.114, 1.112, 2.428], [5.274, 2.347, 1.6], [5.784, 2.187, 9.229]], "Mg": [[5.977, 5.395, 8.599], [3.493, 6.668, 7.712], [8.5, 3.956, 3.169], [0.516, 7.556, 10.096], [9.731, 0.626, 5.04], [2.323, 4.98, 10.364], [5.84, 9.251, 9.019], [5.999, 10.092, 1.244]], "O": [[6.818, 0.923, 0.59], [9.607, 7.123, 9.188], [6.476, 8.926, 7.171], [3.797, 1.915, 8.182], [2.73, 4.717, 3.839], [10.474, 7.305, 0.89], [6.137, 7.211, 9.512], [2.866, 10.621, 9.839], [7.091, 8.783, 2.145], [7.95, 2.295, 9.538], [8.921, 2.139, 3.922], [1.017, 1.518, 9.067], [8.863, 10.383, 3.517], [1.822, 7.78, 7.308], [0.488, 0.21, 3.832], [10.532, 1.891, 6.505], [10.29, 4.739, 7.453], [7.644, 5.293, 1.591], [10.632, 6.781, 5.843], [2.088, 10.72, 7.179], [7.897, 5.016, 9.229], [6.495, 9.633, 4.779], [8.358, 4.834, 5.048], [6.382, 3.492, 2.971], [7.87, 7.552, 5.255], [10.474, 10.125, 6.422], [6.196, 0.367, 8.413], [2.587, 8.071, 0.344], [6.131, 3.575, 10.835], [4.344, 4.274, 1.69], [4.177, 8.534, 4.876], [1.844, 0.037, 1.472], [9.35, 7.646, 3.261], [7.654, 9.546, 10.008], [10.246, 5.189, 3.352], [5.641, 6.175, 3.911], [2.288, 3.096, 10.796], [3.923, 5.757, 9.49], [1.2, 7.652, 3.138], [5.206, 6.23, 6.85], [3.897, 8.396, 8.649], [9.465, 0.267, 8.77], [4.424, 1.614, 10.731], [6.077, 0.71, 2.878], [3.604, 2.029, 2.682], [5.194, 6.65, 1.143], [5.062, 0.807, 5.802], [4.143, 9.726, 2.258], [9.902, 4.326, 10.609], [1.006, 5.88, 9.194], [2.282, 5.261, 6.677], [4.918, 9.253, 10.792], [2.922, 0.159, 4.592], [2.706, 2.571, 5.733], [0.694, 9.25, 9.227], [8.625, 2.833, 1.416], [1.705, 5.355, 1.419], [9.339, 0.319, 0.848], [5.951, 3.545, 7.791], [1.143, 2.644, 2.74], [8.012, 0.626, 6.248]], "Sr": [[8.979, 8.825, 7.712], [0.053, 2.271, 0.445], [7.975, 7.339, 0.303], [4.606, 4.19, 5.501], [8.351, 3.117, 6.9], [10.72, 9.52, 1.976], [0.658, 3.698, 5.086], [1.36, 9.029, 5.228], [3.506, 7.145, 2.853]], "Ti": [[0.886, 6.106, 7.269], [7.966, 8.816, 3.669], [8.0, 3.765, 10.791], [8.262, 0.339, 10.188], [3.282, 1.135, 6.41], [2.739, 1.681, 9.683], [9.751, 5.332, 9.1], [4.583, 7.273, 10.395], [2.627, 3.851, 2.338], [0.321, 6.37, 2.247], [5.966, 5.254, 2.299], [3.187, 9.736, 0.574], [0.046, 0.586, 7.663], [6.52, 10.745, 6.587], [1.919, 0.965, 3.073], [2.276, 9.348, 8.454], [9.272, 6.33, 4.719]]}}, "structure_relaxed_by_dft": {"cubic_cell_side_angstrom": 10.867, "positions_angstrom": {"Hf": [[4.744, 10.4, 4.044], [5.855, 7.614, 5.591], [8.106, 1.136, 2.443], [5.256, 2.334, 1.601], [5.78, 2.196, 9.23]], "Mg": [[5.984, 5.406, 8.6], [3.508, 6.696, 7.722], [8.525, 3.96, 3.151], [0.519, 7.571, 10.071], [9.731, 0.614, 5.038], [2.319, 4.984, 10.358], [5.836, 9.255, 9.018], [5.988, 10.084, 1.276]], "O": [[6.806, 0.925, 0.607], [9.607, 7.121, 9.169], [6.463, 8.915, 7.168], [3.798, 1.909, 8.165], [2.706, 4.729, 3.846], [10.475, 7.322, 0.873], [6.143, 7.219, 9.513], [2.866, 10.617, 9.83], [7.089, 8.764, 2.146], [7.926, 2.297, 9.55], [8.959, 2.152, 3.92], [1.027, 1.512, 9.058], [8.846, 10.387, 3.513], [1.803, 7.763, 7.348], [0.485, 0.186, 3.827], [10.529, 1.879, 6.501], [10.298, 4.719, 7.455], [7.634, 5.271, 1.529], [10.705, 6.72, 5.789], [2.074, 10.702, 7.159], [7.891, 5.018, 9.242], [6.491, 9.609, 4.775], [8.409, 4.813, 5.049], [6.436, 3.461, 2.925], [7.892, 7.544, 5.267], [10.463, 10.107, 6.422], [6.217, 0.371, 8.414], [2.576, 8.085, 0.305], [6.109, 3.562, 10.824], [4.356, 4.27, 1.73], [4.173, 8.513, 4.873], [1.83, 0.052, 1.464], [9.357, 7.652, 3.26], [7.653, 9.544, 9.992], [10.231, 5.194, 3.306], [5.659, 6.163, 3.91], [2.297, 3.1, 10.792], [3.909, 5.783, 9.492], [1.207, 7.652, 3.116], [5.213, 6.241, 6.857], [3.908, 8.431, 8.624], [9.449, 0.306, 8.767], [4.42, 1.586, 10.73], [6.059, 0.71, 2.892], [3.586, 2.028, 2.682], [5.193, 6.637, 1.146], [5.045, 0.786, 5.816], [4.133, 9.72, 2.267], [9.901, 4.323, 10.607], [0.996, 5.869, 9.2], [2.335, 5.247, 6.716], [4.923, 9.252, 10.797], [2.912, 0.154, 4.597], [2.663, 2.558, 5.708], [0.669, 9.282, 9.208], [8.651, 2.835, 1.408], [1.719, 5.358, 1.411], [9.318, 0.325, 0.863], [5.947, 3.556, 7.795], [1.131, 2.649, 2.743], [8.002, 0.625, 6.223]], "Sr": [[8.957, 8.853, 7.74], [0.047, 2.255, 0.43], [7.982, 7.349, 0.299], [4.529, 4.204, 5.566], [8.346, 3.093, 6.917], [10.703, 9.524, 1.973], [0.603, 3.697, 5.074], [1.365, 9.001, 5.227], [3.509, 7.138, 2.851]], "Ti": [[0.908, 6.077, 7.272], [7.969, 8.812, 3.671], [7.988, 3.8, 10.817], [8.241, 0.353, 10.189], [3.257, 1.127, 6.395], [2.744, 1.685, 9.675], [9.755, 5.327, 9.097], [4.591, 7.28, 10.4], [2.615, 3.849, 2.349], [0.33, 6.373, 2.219], [5.967, 5.233, 2.298], [3.183, 9.749, 0.573], [0.044, 0.575, 7.663], [6.513, 10.735, 6.593], [1.909, 0.968, 3.077], [2.271, 9.355, 8.452], [9.292, 6.328, 4.707]]}}, "run_times": ["melt and quench on the learned potential PET-MAD-S 1.6 (with VASP's single points, to correct its pressure), 6 runs (98 to 103 atoms): 4,905 to 8,143 s each on 4 vCPUs (AMD EPYC).", "r²SCAN+rVV10 relaxation in VASP, 6 runs (98 to 103 atoms): 570 to 2,760 s each on 16 vCPUs (AMD EPYC).", "r²SCAN response to a field in VASP, 4 runs (98 to 103 atoms): 1,419 to 2,105 s each on 16 vCPUs (AMD EPYC, Intel Xeon).", "r²SCAN+rVV10 force constants in VASP, 4 runs (98 to 103 atoms): 874 to 2,634 s each on 16 vCPUs (AMD EPYC).", "r²SCAN+rVV10 elastic constants in VASP, 6 runs (98 to 103 atoms): 998 to 1,639 s each on 16 vCPUs (AMD EPYC, Intel Xeon).", "HSE06 levels in VASP, 4 runs (98 to 103 atoms): 266 to 396 s each on 16 vCPUs (AMD EPYC).", "r²SCAN optical spectrum in VASP, 4 runs (98 to 103 atoms): 779 to 987 s each on 16 vCPUs (AMD EPYC)."]}